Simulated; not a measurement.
{"formula": "VRh", "space_group": "P4/mmm", "property": "relaxed structure and formation energy", "method": {"name": "r²SCAN", "program": "dft", "known_error": "On alloys and other crystals with few anions or none in our tests, it missed measured formation enthalpies by 0.05 eV per atom and volumes by 1.5% on average."}, "notes": ["A learned potential took the relaxation's first steps, and DFT finished it. No distortion of lower symmetry was looked for, except any that an order of spins or orbitals brings, so the crystal may be unstable against one.", "The hull is built from a list of measured and predicted phases of these elements, in the same method. Most of those were relaxed by a learned potential and then loosely by DFT, which in a few left the potential's cell as it was.", "In our tests the cohesive energies of 22 transition metals missed by 0.4 eV per atom on average, and a compound carries its elements' errors in proportion.", "The states at the Fermi level are averaged over about 0.1 eV.", "The formation energy is relative to bcc V and fcc Rh.", "A real form can lie above another if it is made at high pressure or temperature. DFT can also misrank two forms, as r²SCAN puts rutile above anatase, and hcp Co above bcc."], "structure": {"cell": {"a": 2.718, "c": 3.628}, "sites": [["V", "1a", 0, 0, 0], ["Rh", "1d", 0.5, 0.5, 0.5]], "relaxed_in": "r²SCAN", "before_relaxation": {"source": "a measured one from the Crystallography Open Database", "space_group": "P4/mmm", "cell": {"a": 2.749, "c": 3.595}, "sites": [["V", "1a", 0, 0, 0], ["Rh", "1d", 0.5, 0.5, 0.5]]}}, "values": {"formation_energy_eV_per_atom": -0.4, "energy_above_hull_meV_per_atom": 43, "cohesive_energy_eV_per_atom": 5.46, "band_gap_eV": 0.0, "states_at_fermi_level_per_eV_per_atom": 1.04, "unenhanced_sommerfeld_coefficient_mJ_per_K2_per_mol_of_atoms": 2.45, "density_g_per_cm3": 9.53, "volume_Å3_per_atom": 13.4, "magnetic_order": "none", "list_of_orders": [{"order": "parallel spins (0.1 μB on V)", "energy_meV_per_magnetic_atom": -0.6}, {"order": "no moments", "energy_meV_per_magnetic_atom": 0}, {"order": "spins opposed in half of the V–V pairs at 2.72 Å and all at 3.63 Å (0.5 μB on V)", "energy_meV_per_magnetic_atom": 2.7}, {"order": "spins opposed in none of the V–V pairs at 2.72 Å and all at 3.63 Å (0.8 μB on V)", "energy_meV_per_magnetic_atom": 8.4}], "dimensions_of_bonding": 3, "is_polar": false, "nearest_neighbours_Å": {"V–Rh": 2.64}, "neighbours": {"V": "8 Rh at 2.64 Å and 4 V at 2.72 Å [cuboctahedron]", "Rh": "8 V at 2.64 Å and 4 Rh at 2.72 Å [cuboctahedron]"}, "lowest_mixture_of_other_formulas": [{"formula": "VRh2", "space_group": "Pnma", "share_of_atoms": 0.6, "formation_energy_eV_per_atom": -0.422, "structure_is_by_analogy": true}, {"formula": "V3Rh", "space_group": "Pm-3n", "share_of_atoms": 0.4, "formation_energy_eV_per_atom": -0.365, "structure_is_from": "the Materials Project"}], "energy_above_that_mixture_meV_per_atom": 0}, "measured": ["Measured at an unlisted temperature: a = 2.749 Å and c = 3.595 Å (Vestnik Moskovskogo Universiteta, Khimiya 32, 40, 1977; COD 1523175). The relaxed volume is 1.4% smaller.", "Measured: volume 13.58 Å³/atom (diffraction)."], "notes_on_the_results": {"notes": ["The crystal lies 43 meV per atom above another structure of this formula, one from the Materials Project in space group Cmmm. That structure has a formation energy of −0.442 eV per atom and 13.4 Å³ per atom, and is listed with 4 atoms in its primitive cell. On its own mesh of k-points, that structure's gap is zero in r²SCAN (a full calculation may find another magnetic order). The Materials Project or the COD lists a sample in that space group.", "The relaxed crystal is itself among the listed phases, one from the Materials Project, and the Materials Project or the COD lists a sample in its space group.", "This is the lowest state found from eight collinear starts. The list's distances and energies, per V, are from rougher runs with fewer k-points, on the structure relaxed from parallel spins. With the two compared states relaxed and with the full k-points, none of them keeps its moments."]}, "run_times": {"relaxation_and_ground_state": ["r²SCAN single point, 14 runs: from 2 s (2 atoms, 1,936 k-points, light settings) to 59 s (8 atoms, 512 k-points, spin-polarised, light settings) on 4 vCPUs, summing to 5.8 min.", "r²SCAN relaxation, with its SCF unconverged, 3 runs (spin-polarised): from 35 s (4 atoms, 726 k-points) to 62 s (2 atoms, 3,240 k-points) on 4 vCPUs (AMD EPYC), summing to 2.2 min.", "r²SCAN relaxation, with its SCF unconverged, 3 runs (spin-polarised): from 13 s (4 atoms, 704 k-points) to 36 s (2 atoms, 7,514 k-points) on 16 vCPUs, summing to 67 s.", "r²SCAN relaxation, 9 runs (spin-polarised, 4 steps): from 21 s (4 atoms, 704 k-points) to 95 s (2 atoms, 7,514 k-points) on 16 vCPUs, summing to 6.4 min.", "r²SCAN relaxation, 2 runs (4 steps): 18 s (2 atoms, 7,514 k-points) and 36 s (4 atoms, 726 k-points, spin-polarised) on 4 vCPUs (AMD EPYC).", "r²SCAN single point with band energies (2 atoms, 1,568 k-points, bands at 648 k-points): 6 s on 4 vCPUs (AMD EPYC).", "Together these used 2.6 vCPU-hours."]}}